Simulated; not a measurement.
{"title": "In(CH₃)₂* → InCH₃* + CH₃*, at the two atoms of one dimer (Ge–In(CH₃)₂ and Ge–CH₃) on Si(001)-2×1, with its top layer of Ge", "sort": "decomposition of an adsorbed fragment", "process": "epitaxy on Si from the vapour, or its doping, pretreatment or contamination", "equation": "In(CH₃)₂* → InCH₃* + CH₃*", "surface": "Si(001)-2×1, with its top layer of Ge: rows of dimers, eight to a cell. It is clean but for the reacting site. The site is the two atoms of one dimer (Ge and Ge), of which the first bears In(CH₃)₂ and the second CH₃. In the equation, * marks a group on the surface.", "series": [{"series": "decomposition of an adsorbed fragment, as the reaction changes (crystal: Si; face: (001)-2×1; cover of the other sites: none; site: the two atoms of one dimer; other atom's group: CH₃; top layers: with its top layer of Ge)", "what_changes": "the reaction", "here": "In(CH₃)₂* → InCH₃* + CH₃*, at the two atoms of one dimer (Ge–In(CH₃)₂ and Ge–CH₃)"}, {"series": "decomposition of an adsorbed fragment, as the top layers change (reaction: In(CH₃)₂* → InCH₃* + CH₃*; crystal: Si; face: (001)-2×1; cover of the other sites: none; site: the two atoms of one dimer; other atom's group: CH₃)", "what_changes": "the top layers", "here": "with its top layer of Ge, at the two atoms of one dimer (Ge–In(CH₃)₂ and Ge–CH₃)"}], "method": {"slab": "The slab has 7 atomic layers, and was built at the bulk's r²SCAN+rVV10 lattice constants. Its lowest two layers are held, as is the underside's ending of H. The top's reconstruction and cover were chosen, and weren't tested against others. For this record DFT relaxed all but the 64 held atoms of the slab's 157 (InGe₁₆Si₉₆C₃H₄₁), in a periodic cell of 15.37 by 15.37 Å at 90° (2.36 nm²) that is 27.5 Å high.", "dft": "Plane-wave PAW DFT in our DFT code, with a cutoff of 510 eV (around which the plane waves fade out), the single k-point (0.25, 0.25), Gaussian smearing of 0.02 eV and a dipole correction. Structures were converged on r²SCAN+rVV10's own forces, to 0.03 eV/Å unless a doubt says otherwise, by our optimiser, in which a learned potential only chooses the next point. Each energy is then a single point with a search for lower electronic states, magnetic ones included. The values in HSE06-D3(BJ), rev-vdW-DF2 and RPBE are such single points on r²SCAN+rVV10's structures, and not those methods' own minima or saddles. RPBE has no dispersion term, so can put a state that dispersion binds, as it does a large adsorbed molecule, far too high.", "search": "Paths were searched with the potential PET-MAD (PET-MAD-S 1.6, learned from r²SCAN without spin), with D3(BJ) added. From 7 choices of reacting atoms it relaxed 102 poses with the bonds half made, tried to climb from 16 of them to saddles, and drove the bonds from 10 other starts, and found 5 paths, repeats included. The choices were of these sorts: the group's CH₃ moves to a surface Ge atom that is two bonds from its site, and its In atom bonds to a surface Ge atom that is bonded to its site; the group's CH₃ moves to a surface Ge atom that is two bonds from its site, and its In atom bonds to a surface Ge atom that is two bonds from its site; the group's CH₃ moves to a surface Ge atom that is three or more bonds from its site, and its In atom bonds to a surface Ge atom that is bonded to its site; the group's CH₃ moves to a surface Ge atom that is three or more bonds from its site, and its In atom bonds to a surface Ge atom that is two bonds from its site. 2 of the lowest paths were then tried in DFT. The record gives one that runs downhill from the gas if there is one, and otherwise the lowest, preferring those without side reactions. Each saddle has a negative curvature in DFT, and was followed down on both sides. A lower path, or another reaction altogether, may exist.", "zero_point_terms": "They are harmonic, from the vibrations of 18 atoms at and around the reacting bonds, with all the others held. Each is for r²SCAN+rVV10's own states, and needn't suit a method whose value is between others.", "warnings": "The optimiser's points go through the program's interface for dynamics, which can warn of a trajectory's energy whenever the search jumps to an unrelated structure. A real change of electronic state at a given structure shows against its single point, and is then listed as a doubt."}, "known_errors": ["This sort of step missed our check against measurements. Against a barrier that we estimated from the measured lifetime of SiH₃ on Si(001) and an assumed prefactor, with zero-point terms added and the lowest of our mechanisms, r²SCAN+rVV10 was 0.34 eV too low (36% of its size). On the same structures the error was 0.34 eV (37%) in HSE06-D3(BJ), 0.53 eV (56%) in rev-vdW-DF2, 0.40 eV (43%) in RPBE.", "In 94 random steps of this kind, a second search with two to four times the tries found a path more than 0.1 eV lower, or one with no barrier, in 6, where barriers averaged 1.0 eV. Six slower ones hadn't ended, and neither search can find a mechanism that wasn't among its routes.", "On our structures, mostly of non-metals, VASP's single points repeated 133 of r²SCAN+rVV10's barriers to 0.008 eV on average (1% of their mean size), and 159 reaction energies to 0.012 eV (1%). A finer k-mesh moved such values by under 0.01 eV on average (under 1%), and by 0.17 eV at most.", "Energies are electronic ones, extrapolated to no smearing, with no zero-point, thermal or entropy terms and no spin–orbit coupling. They hold for this slab and coverage, and the slab's size wasn't varied for this case."], "reacting_bonds": {"site_and_mechanism": "the group's CH₃ moves to a surface Ge atom that is three or more bonds from its site, and its In atom bonds to a surface Ge atom that is two bonds from its site", "bonds_to_break": ["In149–C150"]}, "outcome": "One saddle was found on the path.", "values": [{"quantity": "barrier", "definition": "The energy of the saddle less that of the surface before the step.", "eV": {"r²SCAN+rVV10": 0.11, "HSE06-D3(BJ)": 0.16, "rev-vdW-DF2": 0.14, "RPBE": 0.21}, "agreement": "The slab's 3 methods with dispersion span 0.05 eV, or 45% of r²SCAN+rVV10's value.", "zero_point_term_to_add_eV": {"r²SCAN+rVV10": -0.01}}, {"quantity": "reverse barrier", "definition": "The energy of the saddle less that of the path's end.", "eV": null, "withheld_because": ["The path's end isn't the equation's product, since In149–Ge15 parted again as it relaxed."]}, {"quantity": "reaction energy", "definition": "The energy of the path's end less that of the surface before the step. It's negative where the step releases energy. The product is the minimum in which this path ends, and may not be the lowest.", "eV": null, "withheld_because": ["The path's end isn't the equation's product, since In149–Ge15 parted again as it relaxed."]}, {"quantity": "reaction energy to the lowest product found", "definition": "The same equation's energy, to the lowest product of a separate search over sites and conformers, which was built by rule and relaxed by DFT. No path to that product was calculated. This case's series take this value. Its route or site, before it relaxed: the group's In atom bridges to a Ge atom of the next dimer along the row, and what it loses takes that dimer's other atom. In it Ge15 is bonded to Si27, Si31, Ge16 and In149; Ge16 is bonded to C150, Si28, Si32 and Ge15; In149 is bonded to C154, Ge15, Ge11 and Si27; C150 is bonded to H153, H152, H151 and Ge16.", "eV": {"r²SCAN+rVV10": -1.19, "HSE06-D3(BJ)": -1.13, "rev-vdW-DF2": -1.01, "RPBE": -1.01}, "agreement": "The slab's 3 methods with dispersion agree on the sign, and span 0.18 eV, or 15% of r²SCAN+rVV10's value. RPBE, without dispersion, has the same sign as r²SCAN+rVV10."}], "rate_constants": {"about": "log₁₀ of rates in s⁻¹ over one saddle at one site, by harmonic transition-state theory. Each takes its method's energies, and r²SCAN+rVV10's quantum vibrations of the atoms that the zero-point terms cover, with those under 50 cm⁻¹ raised to that. The spread is that of the methods with dispersion. It isn't the whole error, since tunnelling, other paths, anharmonic motion and the other atoms' entropy are left out. None is given where a barrier is too low for the theory, or from a molecule that the method binds by under 3kT. They haven't been checked against measurements, and aren't rates of growth or etching.", "tables": [{"of": "From the surface before the step over the saddle.", "rates": [{"celsius": 400, "log10_per_second": {"r²SCAN+rVV10": 11.7, "HSE06-D3(BJ)": 11.3, "rev-vdW-DF2": 11.5, "RPBE": 11.0}, "spread_in_decades": 0.4}, {"celsius": 600, "log10_per_second": {"r²SCAN+rVV10": 11.9, "HSE06-D3(BJ)": 11.6, "rev-vdW-DF2": 11.7, "RPBE": 11.3}, "spread_in_decades": 0.3}, {"celsius": 800, "log10_per_second": {"r²SCAN+rVV10": 12.0, "HSE06-D3(BJ)": 11.8, "rev-vdW-DF2": 11.9, "RPBE": 11.5}, "spread_in_decades": 0.2}, {"celsius": 1000, "log10_per_second": {"r²SCAN+rVV10": 12.1, "HSE06-D3(BJ)": 11.9, "rev-vdW-DF2": 12.0, "RPBE": 11.7}, "spread_in_decades": 0.2}]}]}, "states": {"about": "All of these are r²SCAN+rVV10's, unless a key names another method. An atom's number is its place in the cell, and a bonded neighbour is any atom within about 1.3 times the sum of the covalent radii, which at a saddle can be a mere contact. Energies count from the surface before the step, with any arriving gas far away. An imaginary wavenumber is from DFT's curvature along a direction that the optimiser's model gave, so its size is a lower limit. Bader's charges are left out where their basins were doubtful, and on a slab with covalent bonds between like atoms, where their signs can mislead. Löwdin's are on another scale, and are too positive by the electrons that their orbitals miss, as their mean shows. A slab's gap and edges are those of the whole thin slab at its k-points, surface states and underside included, so they aren't the material's own. Those points omit Γ, so they can overstate even the slab's gap, and serve only to compare states. The dipole is the whole cell's, and is positive where its positive end is on top.", "in_order": [{"state": "the surface before the step", "is": "a minimum", "energy_eV": 0.0, "lengths_Å": {"C150–Ge10": 3.23, "In149–Ge15": 4.12, "In149–C150": 2.17}, "bonded_neighbours_Å": {"Ge10": "Si22 2.37, Si26 2.37, Ge9 2.52", "Ge15": "Si31 2.37, Si27 2.38, Ge16 2.50", "In149": "C154 2.17, C150 2.17, Ge11 2.61", "C150": "H151 1.09, H153 1.09, H152 1.09, In149 2.17"}, "loewdin_charges_e": {"Ge10": 0.19, "Ge15": 0.17, "In149": 0.77, "C150": -0.75, "mean of all atoms": 0.04}, "gap_eV": {"r²SCAN+rVV10": 0.9, "HSE06-D3(BJ)": 1.31}, "band_edges_from_the_vacuum_eV": {"r²SCAN+rVV10": {"highest_filled": -5.03, "lowest_empty": -4.13}, "HSE06-D3(BJ)": {"highest_filled": -5.21, "lowest_empty": -3.9}}, "dipole_e_Å": 0.33}, {"state": "the path's start", "is": "a minimum", "energy_eV": 0.0, "lengths_Å": {"C150–Ge10": 3.24, "In149–Ge15": 4.13, "In149–C150": 2.17}}, {"state": "the saddle", "is": "a saddle", "energy_eV": 0.11, "lengths_Å": {"C150–Ge10": 2.44, "In149–Ge15": 4.2, "In149–C150": 2.32}, "angles_deg": {"In149–C150–Ge10": 145, "C150–In149–Ge15": 119}, "imaginary_wavenumber_per_cm": 143, "bonded_neighbours_Å": {"Ge10": "Si22 2.39, Si26 2.39, C150 2.44, Ge9 2.59", "Ge15": "Si31 2.36, Si27 2.38, Ge16 2.50", "In149": "C154 2.16, C150 2.32, Ge11 2.58", "C150": "H151 1.08, H153 1.09, H152 1.09, In149 2.32, Ge10 2.44"}, "loewdin_charges_e": {"Ge10": 0.2, "Ge15": 0.16, "In149": 0.75, "C150": -0.73, "mean of all atoms": 0.04}, "gap_eV": {"r²SCAN+rVV10": 0.88, "HSE06-D3(BJ)": 1.29}, "dipole_e_Å": 0.5}, {"state": "the path's end", "is": "a minimum", "lengths_Å": {"C150–Ge10": 1.99, "In149–Ge15": 3.62, "In149–C150": 3.34}, "bonded_neighbours_Å": {"Ge10": "C150 1.99, Si22 2.39, Si26 2.40, Ge9 2.58", "Ge15": "Si31 2.36, Si27 2.39, Ge16 2.50", "In149": "C154 2.14, Ge11 2.54, Si27 3.12", "C150": "H151 1.09, H152 1.09, H153 1.10, Ge10 1.99"}, "loewdin_charges_e": {"Ge10": 0.21, "Ge15": 0.13, "In149": 0.69, "C150": -0.66, "mean of all atoms": 0.04}, "gap_eV": {"r²SCAN+rVV10": 0.61, "HSE06-D3(BJ)": 0.93}, "dipole_e_Å": 0.56}]}, "structures": {"about": "Positions in Å of the reacting groups and the atoms that hold them, with the vacuum along +z. The slab is periodic in its plane, so two bonded atoms may be printed a cell apart. The minima and saddles are r²SCAN+rVV10's.", "the path's start": "Ge9 0.52 7.69 15.41; Ge10 2.92 7.69 14.62; Ge11 8.43 7.65 15.13; Ge15 8.67 11.54 14.61; Ge16 11.05 11.52 15.39; Si22 3.76 5.63 13.78; Si26 3.77 9.73 13.78; Si27 7.79 9.53 13.72; Si31 7.77 13.57 13.80; In149 6.91 8.66 16.98; C150 4.88 7.91 17.19; H151 4.69 7.56 18.20; H152 4.19 8.73 16.97; H153 4.73 7.08 16.50; C154 7.70 10.37 18.04", "the saddle": "Ge9 0.56 7.69 15.47; Ge10 3.06 7.69 14.80; Ge11 8.48 7.64 15.07; Ge15 8.68 11.55 14.61; Ge16 11.05 11.52 15.40; Si22 3.74 5.65 13.75; Si26 3.73 9.71 13.72; Si27 7.78 9.54 13.72; Si31 7.76 13.57 13.79; In149 6.96 8.52 16.96; C150 4.78 7.87 16.52; H151 4.48 7.07 17.19; H152 4.32 8.85 16.66; H153 5.14 7.57 15.54; C154 7.08 10.11 18.42", "the path's end": "Ge9 0.60 7.69 15.44; Ge10 3.15 7.68 15.03; Ge11 8.53 7.61 14.92; Ge15 8.68 11.55 14.60; Ge16 11.06 11.52 15.39; Si22 3.71 5.70 13.81; Si26 3.73 9.66 13.81; Si27 7.77 9.56 13.65; Si31 7.76 13.56 13.78; In149 7.25 8.94 16.66; C150 4.15 7.69 16.75; H151 3.76 6.95 17.45; H152 4.11 8.68 17.21; H153 5.19 7.40 16.52; C154 6.48 10.54 17.84"}, "run_times": ["relaxations with the learned potential PET-MAD and D3(BJ) (157 atoms): 104 s on 8 vCPUs (AMD EPYC).", "r²SCAN+rVV10 relaxation in our DFT code, with the learned potential PET-MAD choosing the steps, 11 runs (157 to 159 atoms): 108 to 439 s each on 16 vCPUs (AMD EPYC, Intel Xeon).", "r²SCAN+rVV10 single point in our DFT code, with a search for lower electronic states, 13 runs (157 atoms): 117 to 298 s each on 16 vCPUs (AMD EPYC, Intel Xeon).", "search for the step's paths with the learned potential PET-MAD and D3(BJ) (157 atoms): 3,036 s on 16 vCPUs (Intel Xeon).", "r²SCAN+rVV10 search for saddles and their ends in our DFT code, with the learned potential PET-MAD choosing the steps (157 atoms): 3,010 s on 16 vCPUs (AMD EPYC).", "rev-vdW-DF2 single point in our DFT code, with a search for lower electronic states, 2 runs (157 atoms): 137 to 230 s each on 16 vCPUs (AMD EPYC, Intel Xeon).", "RPBE single point in our DFT code, with a search for lower electronic states, 2 runs (157 atoms): 83 to 171 s each on 16 vCPUs (AMD EPYC, Intel Xeon).", "HSE06-D3(BJ) single point in our DFT code, with a search for lower electronic states, 2 runs (157 atoms): 27 to 30 s each on one H100.", "rev-vdW-DF2 single points on 2 structures in our DFT code, with a search for lower electronic states (157 atoms): 236 s on 16 vCPUs (AMD EPYC).", "RPBE single points on 2 structures in our DFT code, with a search for lower electronic states (157 atoms): 166 s on 16 vCPUs (AMD EPYC).", "HSE06-D3(BJ) single points on 2 structures in our DFT code, with a search for lower electronic states (157 atoms): 63 s on one H100.", "r²SCAN+rVV10 force constants by finite differences in our DFT code, 3 runs (157 atoms): 1,985 to 4,786 s each on 16 vCPUs (AMD EPYC, Intel Xeon).", "search for the lowest product with the learned potential PET-MAD and D3(BJ) (157 atoms): 739 s on 16 vCPUs (AMD EPYC)."]}